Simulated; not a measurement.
{"formula": "K3LiPb2O6", "space_group": "C2/m", "property": "relaxed structure and formation energy", "method": {"name": "r²SCAN", "program": "dft", "known_error": "On oxides and halides in our tests, it missed measured formation enthalpies by 0.07 eV per atom and volumes by 1% on average. Its competing phases and elements may have used any of our builds. Put on one zero, their energies agreed within 0.13 meV per atom in nine of ten, but about one magnetic run in fifty ended in another state."}, "notes": ["A learned potential took the relaxation's first steps, and DFT finished it. No distortion of lower symmetry was looked for, except any that an order of spins or orbitals brings, so the crystal may be unstable against one.", "The values with spin–orbit coupling rest on a further run, with no atom moved. All the others leave it out. In our tests on four compounds of Pb, formation energies lay 0.12 eV per atom below measured enthalpies on average without the coupling, and 0.03 below with it.", "The hull is built from a list of measured and predicted phases of these elements, in the same method. Most of those were relaxed by a learned potential and then loosely by DFT, which in a few left the potential's cell as it was.", "Without spin–orbit coupling, which lowers free atoms of Tl, Pb, Bi and Po, the cohesive energy is too high.", "A label such as K1 counts that element's sites, in the structure's order.", "The formation energy is relative to bcc K, bcc Li, fcc Pb and O₂ molecules.", "Our list of phases has no other structure of this formula, so none was compared.", "The gap in r²SCAN is typically 20 to 30% too narrow, by our tests."], "values": {"formation_energy_eV_per_atom": -1.455, "energy_above_hull_meV_per_atom": 0, "cohesive_energy_eV_per_atom": 3.69, "band_gap_eV": 2.02, "gap_is_direct": false, "least_direct_gap_eV": 2.13, "density_g_per_cm3": 5.94, "volume_Å3_per_atom": 14.77, "magnetic_order": "none", "formation_energy_with_spin_orbit_eV_per_atom": -1.415, "band_gap_with_spin_orbit_eV": 2.03, "least_direct_gap_with_spin_orbit_eV": 2.13, "dimensions_of_bonding": 3, "is_polar": false, "nearest_neighbours_Å": {"Pb–O": 2.21, "Li–O": 2.3, "K–O": 2.65}, "neighbours": {"K1": "6 O (2 at 2.65 and 4 at 2.73 Å) [KO₆ octahedron, angles 75 to 105°]", "K2": "6 O (2 at 2.68, 2 at 2.69 and 2 at 2.72 Å) [KO₆ octahedron, angles 74 to 108°]", "Li": "6 O (2 at 2.30 and 4 at 2.36 Å) [LiO₆ octahedron, angles 83 to 97°]", "Pb": "6 O (2 at 2.21 and 4 at 2.22 Å) [PbO₆ octahedron, angles 82 to 95°]", "O1": "2 Pb at 2.22 Å, 1 Li at 2.30 Å and 3 K (1 at 2.65 and 2 at 2.69 Å)", "O2": "2 Pb at 2.21 and 2.22 Å, 1 Li at 2.36 Å and 3 K (1 at 2.68, 1 at 2.72 and 1 at 2.73 Å)"}, "shortest_distances_of_other_pairs_Å": {"K–K": 3.15, "Pb–Pb": 3.33, "Li–Pb": 3.34, "K–Li": 3.57, "K–Pb": 3.61}, "lowest_mixture_of_other_formulas": [{"formula": "K2PbO3", "space_group": "P6_3/mcm", "share_of_atoms": 0.75, "formation_energy_eV_per_atom": -1.402, "structure_is_from": "the Materials Project"}, {"formula": "Li2PbO3", "space_group": "C2/c", "share_of_atoms": 0.25, "formation_energy_eV_per_atom": -1.583, "structure_is_from": "the Materials Project"}], "energy_above_that_mixture_meV_per_atom": -8}, "structure": {"cell": {"a": 5.774, "b": 10.045, "c": 6.4, "beta": 107.22}, "sites": [["K", "2a", 0, 0, 0], ["K", "4g", 0, 0.3431, 0], ["Li", "2d", 0, 0.5, 0.5], ["Pb", "4h", 0, 0.167, 0.5], ["O", "4i", 0.2161, 0, 0.6872], ["O", "8j", 0.2399, 0.3242, 0.6938]], "relaxed_in": "r²SCAN", "before_relaxation": {"source": "a calculated one from the Alexandria database", "space_group": "C2/m", "cell": {"a": 5.871, "b": 10.21, "c": 6.484, "beta": 107.31}, "sites": [["K", "2a", 0, 0, 0], ["K", "4g", 0, 0.3422, 0], ["Li", "2d", 0, 0.5, 0.5], ["Pb", "4h", 0, 0.167, 0.5], ["O", "4i", 0.2161, 0, 0.6886], ["O", "8j", 0.2402, 0.3243, 0.6943]]}}, "notes_on_the_results": {"notes": ["Through its 6 O, Li shares edges with 6 Pb. Through its 6 O, Pb shares edges with 3 Li and 3 Pb. That count leaves out K.", "The relaxed crystal is itself among the listed phases, one from Alexandria.", "No moments survive from a start with parallel spins.", "The band gap is indirect, from the zone-boundary point k = (0.5, 0.5, 0) to Γ. The least direct gap lies at Γ. Here k is in the reciprocal axes of the conventional cell."]}, "run_times": {"relaxation_and_ground_state": ["The learned potential PET-MAD, first guess at the structure, which DFT may not use (12 atoms): 13 s on 4 vCPUs (AMD EPYC).", "r²SCAN single point, 3 runs (12 atoms): from 8 s (40 k-points) to 17 s (245 k-points) on 4 vCPUs (AMD EPYC), summing to 38 s.", "r²SCAN relaxation (12 atoms, 60 k-points, 5 steps): 13 s on 4 vCPUs (AMD EPYC).", "r²SCAN single point with band energies (12 atoms, 60 k-points, bands at 119 k-points): 5 s on 16 vCPUs (AMD EPYC).", "r²SCAN single point with band energies, 2 runs (12 atoms, 60 k-points): 9 s (bands at 17 k-points) and 13 s (bands at 45 k-points) on 4 vCPUs (AMD EPYC).", "r²SCAN+SOC single point with band energies (12 atoms, 40 k-points, bands at 11 k-points): 7 s on 16 vCPUs (AMD EPYC).", "Together these used 8.9 vCPU-minutes."]}}